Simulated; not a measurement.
{"formula": "CuScOTe", "space_group": "P4/nmm", "property": "phonon spectrum", "method": {"name": "harmonic phonons by finite displacements in r²SCAN", "program": "The DFT code for the forces and phonopy 4.13 for the interpolation, with our own scripts for the force constants and sums", "known_error": "In our tests of r²SCAN on insulators without moments, the highest optical frequency at Γ, without any longitudinal shift, was typically 1.3% from the measured one (91 crystals) and the entropy at 298 K 1.2% (62), with nine in ten within about 6 and 4%, but one soft polar mode was 30% too low."}, "notes": ["The force constants are from frozen waves at 7 distinct wavevectors, on a superlattice that is at least 10 Å across.", "The LO–TO splitting is from Born charges and ε∞ found by perturbation theory with r²SCAN.", "The optical frequencies at Γ are without the shift of the longitudinal modes.", "The sums over the modes are given whether or not the crystal survives to each temperature, and leave out anharmonicity and thermal expansion.", "An instability between the calculated wavevectors could be missed, as could a weak one to a uniform strain.", "The Debye temperature is that of a Debye spectrum with the same mean frequency, and can lie far from the usual one, which rests on the sound waves.", "The dispersion's lines are in the reciprocal axes of the conventional cell, and run from Γ up to the wave that doubles the primitive cell. A point with * is interpolated, which is least sure for the lowest branches, and can make a real mode imaginary. At ζ = 0 the longitudinal modes have their shift for that direction.", "The values leave out spin–orbit coupling.", "The remaining notes are on the crystal's structure and ground state.", "r²SCAN puts Cu's and Ag's filled d levels too high, so such a compound's gap is typically 0.6 to 1.1 eV too narrow, and can close."], "structure": {"origin_choice": 2, "cell": {"a": 3.794, "c": 9.343}, "sites": [["Cu", "2a", 0.75, 0.25, 0], ["Sc", "2c", 0.25, 0.25, 0.3984], ["O", "2b", 0.75, 0.25, 0.5], ["Te", "2c", 0.25, 0.25, 0.802]], "relaxed_in": "r²SCAN", "starting_structure": "a calculated one from the Open Quantum Materials Database"}, "values": {"has_imaginary_modes": false, "highest_frequency_cm-1": 589, "optical_frequencies_at_gamma_cm-1": [51, 51, 73, 73, 103, 103, 119, 131, 140, 140, 147, 169, 207, 207, 301, 345, 360, 360, 457, 519, 519], "highest_longitudinal_frequency_at_gamma_cm-1": 566, "frequencies_at_zone_boundary_cm-1": {"Z": [27, 27, 35, 35, 69, 80, 80, 95, 102, 102, 120, 140, 140, 171, 185, 205, 205, 301, 344, 362, 362, 519, 519, 566], "R": [34, 34, 67, 67, 97, 97, 116, 116, 127, 127, 149, 149, 166, 166, 179, 179, 302, 302, 366, 366, 444, 444, 512, 512], "X": [34, 34, 69, 69, 92, 92, 116, 116, 128, 128, 152, 152, 164, 164, 179, 179, 302, 302, 370, 370, 444, 444, 507, 507], "M": [65, 65, 73, 73, 83, 83, 131, 131, 147, 147, 164, 164, 174, 174, 200, 200, 307, 307, 332, 332, 355, 355, 589, 589], "A": [66, 66, 73, 73, 83, 83, 129, 129, 160, 160, 163, 163, 168, 168, 202, 202, 307, 307, 332, 332, 353, 353, 587, 587]}, "dispersion_cm-1": {"(ζ, 0, 0)": {"ζ = 0": [0, 0, 0, 51, 64, 73, 73, 103, 119, 120, 131, 140, 140, 147, 169, 207, 207, 301, 345, 360, 454, 457, 519, 519], "ζ = 1/8*": [20, 23, 44, 72, 73, 80, 84, 104, 112, 125, 134, 139, 141, 146, 168, 205, 225, 290, 344, 365, 443, 466, 514, 520], "ζ = 1/4*": [25, 46, 62, 66, 87, 102, 106, 116, 119, 127, 133, 144, 145, 151, 167, 200, 262, 280, 346, 382, 415, 486, 500, 519], "ζ = 3/8*": [25, 52, 64, 68, 87, 98, 110, 120, 125, 138, 147, 150, 154, 160, 166, 193, 291, 292, 354, 391, 410, 476, 499, 514], "ζ = 1/2": [34, 34, 69, 69, 92, 92, 116, 116, 128, 128, 152, 152, 164, 164, 179, 179, 302, 302, 370, 370, 444, 444, 507, 507]}, "(ζ, ζ, 0)": {"ζ = 0": [0, 0, 0, 51, 64, 73, 73, 103, 119, 120, 131, 140, 140, 147, 169, 207, 207, 301, 345, 360, 454, 457, 519, 519], "ζ = 1/8*": [31, 38, 48, 67, 77, 82, 96, 104, 119, 130, 136, 142, 143, 146, 167, 215, 231, 285, 341, 356, 432, 485, 497, 531], "ζ = 1/4*": [56, 56, 69, 79, 87, 93, 108, 113, 121, 129, 145, 149, 151, 165, 176, 217, 284, 304, 332, 345, 392, 435, 533, 556], "ζ = 3/8*": [63, 64, 75, 77, 84, 87, 128, 130, 133, 139, 159, 161, 161, 167, 190, 206, 317, 329, 335, 341, 354, 357, 572, 579], "ζ = 1/2": [65, 65, 73, 73, 83, 83, 131, 131, 147, 147, 164, 164, 174, 174, 200, 200, 307, 307, 332, 332, 355, 355, 589, 589]}, "(0, 0, ζ)": {"ζ = 0": [0, 0, 0, 51, 51, 73, 73, 103, 103, 119, 138, 140, 140, 147, 190, 207, 207, 301, 345, 360, 360, 519, 519, 566], "ζ = 1/8*": [8, 8, 21, 49, 49, 74, 74, 103, 103, 119, 130, 140, 140, 154, 190, 206, 206, 301, 345, 360, 360, 519, 519, 566], "ζ = 1/4*": [15, 15, 41, 44, 44, 77, 77, 102, 102, 117, 120, 140, 140, 162, 188, 206, 206, 301, 344, 361, 361, 519, 519, 566], "ζ = 3/8*": [22, 22, 39, 39, 59, 79, 79, 102, 102, 104, 120, 140, 140, 168, 186, 205, 205, 301, 344, 361, 361, 519, 519, 566], "ζ = 1/2": [27, 27, 35, 35, 69, 80, 80, 95, 102, 102, 120, 140, 140, 171, 185, 205, 205, 301, 344, 362, 362, 519, 519, 566]}}, "density_of_states": {"bin_width_cm-1": 40, "percent_of_modes": [2, 15, 15, 21, 10, 3, 1, 6, 8, 5, 3, 2, 3, 4, 2]}, "mean_frequency_cm-1": 212, "mean_frequency_by_element_cm-1": {"Cu": 111, "Sc": 221, "O": 412, "Te": 104}, "debye_temperature_of_the_mean_frequency_K": 407, "widest_gap_cm-1": 0, "zero_point_energy_meV_per_atom": 39.4, "vibrational_free_energy_meV_per_atom": {"50 K": 39, "100 K": 35, "200 K": 16, "298 K": -13, "600 K": -141, "1000 K": -370}, "vibrational_entropy_J_per_K_mol_atoms": {"50 K": 4.2, "100 K": 11.7, "200 K": 23.6, "298 K": 32.1, "600 K": 48.4, "1000 K": 60.9}, "isochoric_heat_capacity_J_per_K_mol_atoms": {"50 K": 7.5, "100 K": 14.1, "200 K": 20.0, "298 K": 22.3, "600 K": 24.2, "1000 K": 24.7}, "isochoric_specific_heat_at_298_K_J_per_g_K": 0.353, "mean_on_site_force_constant_N_per_m": {"Cu": 52, "Sc": 155, "O": 172, "Te": 98}, "rms_displacement_along_one_axis_at_298_K_Å": {"Cu": 0.129, "Sc": 0.086, "O": 0.084, "Te": 0.106}, "rms_displacement_along_one_axis_at_0_K_Å": {"Cu": 0.053, "Sc": 0.046, "O": 0.055, "Te": 0.04}, "rms_displacement_by_axis_at_298_K_Å": {"Cu": {"c": 0.12, "perpendicular to c": 0.133}, "Sc": {"c": 0.093, "perpendicular to c": 0.083}, "O": {"c": 0.096, "perpendicular to c": 0.077}, "Te": {"c": 0.094, "perpendicular to c": 0.111}}}, "ground_state": {"method": "r²SCAN", "program": "dft", "energy_above_hull_meV_per_atom": 100, "magnetic_order": "none"}, "notes_on_the_results": {"notes": ["The zone's boundary is listed only where a wave doubles the cell. The softest mode there has 59% of its kinetic energy on Te and 41% on Cu, and moves the atoms mostly perpendicular to c. Cu moves furthest.", "The spectrum has no gap wider than 6 cm⁻¹."]}, "run_times": {"this_property": ["r²SCAN single point (8 atoms, 512 k-points): 13 s on 4 vCPUs (AMD EPYC).", "r²SCAN single point, 30 runs: from 12 s (8 atoms, 512 k-points) to 95 s (32 atoms, 128 k-points) on 16 vCPUs, summing to 20 min.", "r²SCAN DFPT permittivity and Born charges with their ground state (8 atoms, 192 k-points, 720-point k-mesh for the density and further k-points of its own for the field's response): 23 s on 16 vCPUs (AMD EPYC).", "phonopy, phonon spectrum and thermal properties from given force constants (8 atoms): 2 s on 4 vCPUs (AMD EPYC).", "phonopy, phonon density of states from given force constants (8 atoms): 2 s on 4 vCPUs (AMD EPYC).", "phonopy, phonon dispersion from given force constants (8 atoms): 2 s on 4 vCPUs (AMD EPYC).", "Together these used 5.6 vCPU-hours."]}}